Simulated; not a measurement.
{"title": "The binding of Ni–H pairs in Cu", "host": {"structure": "face-centred cubic", "space_group": "Fm-3m (225)", "sites_in_the_supercell": 108, "its_shortest_side_Å": 10.7}, "method": "Plane-wave PAW DFT in VASP 6.6.1, at 0 K and with no zero-point energy, in one periodic supercell of the ideal crystal. The learned potential PET-MAD proposed starts, and r²SCAN relaxed them. PBEsol and RPBE are single points on those structures, scaled to each one's own volume, and might themselves prefer others. All three share r²SCAN's corrections for a denser k-mesh and for elastic images. Relaxations were at a fixed lattice, at 420 eV on a 2×2×2 shifted mesh. The pairs' began shaken, and any symmetry that they nearly ended with was then made exact. The guests' values are from final single points at 500 eV, on a 4×4×4 shifted mesh, with Gaussian smearing of 0.2 eV extrapolated to none. The denser mesh is 6×6×6 shifted, with r²SCAN's density held, so VASP warns of its stress and forces, which aren't used. The potential relaxed 33 placings of the pair, and r²SCAN 4 of those: the nearest few, and the potential's lowest. So a lower form, or a bound one further apart, can have been missed. Sites are compared without the correction for images, with a replaced atom going to the bulk. Alone, Ni was relaxed with spin. No lone moment over 0.15 μB lasted, so the pairs were first relaxed without spin, and their final points started with moments of one sign. A run with spin began with a few cycles of PBEsol+U, which aren't meant to converge, so that its moments started full. No value has a U.", "definitions": "A binding energy is the total energy of the two lone guests' cells, less that of the pair's cell and the perfect one, so it's positive where they attract. It's corrected for each cell's elastic energy with its periodic images, by point dipoles in an anisotropic continuum, from r²SCAN's stresses and stiffness in all three methods. Each guest is on the site that r²SCAN found lowest for it alone, of those listed as tried, and may shift in a pair. Only the lowest place of each sort is given, and another, such as a second kind of void, can lie within 0.03 eV. The host lacks only the atoms that the guests replace. No further vacancy, antisite or third guest takes part, and nothing precipitates, though any of those may lie far lower. Spins are collinear, with no spin–orbit coupling. A relaxation volume is that by which the free crystal would swell, and a moment is that in the atom's own sphere. A guest's neighbours are the host's atoms up to 0.35 Å beyond its nearest. A lone guest's offset of under 0.1 Å from its site may only be left from a shaken start.", "lab_check": "Pairs of a substitutional and an interstitial guest missed our mark against measurements. For O with Ti, V and Ta in Nb, r²SCAN binds too weakly by 0.19, 0.14 and 0.24 eV (27, 25 and 80%), so its mean error is 37% of their mean binding, where the mark was 30%. The signs and the order are right. Those measurements (Lauf and Altstetter, Acta Metall. 27, 1979) rest on a model of trapping in alloys of a few per cent. No other host, and no interstitial but O, was checked.", "known_errors": "The cell's size is probably the largest error. Going from 108 to 256 atoms moved r²SCAN's binding energy of the closest pair by 0.004 eV (2%) for Al–Al in Cu and 0.005 (10%) for Cu–Cu in Al, but by 0.08 (48%) for Ti–O in Al, whose greatest fell by 0.06 (60%). So one of under about 0.1 eV may be the cell's, even where the methods agree. Relaxing at the coarser settings can leave 0.02 eV, which is 20% of a weak binding of 0.1 eV. In five cases, denser meshes moved r²SCAN's by up to 0.024 eV (at most 14% of a case's largest), and the other two methods', with the shared correction, by up to 0.04 (at most 42%). In two, a higher cutoff with harder datasets moved them by up to 0.008 eV (5%). Those tests moved a lone guest's relaxation volume by up to 1.3 Å³ (20%). A harder search with the same potential, from another seed, found no lower pair in 6 of 6 cases. All these tests were in Al or Cu, but for one of the self-consistent mesh in Mo. Halving the smearing moves a binding energy by 0.005 eV on average (5% of a weak one), and by up to 0.025. No second code has repeated these values.", "host's_volume_per_atom_Å³": {"r²SCAN": 11.39, "PBEsol": 11.31, "RPBE": 12.41}, "lone_guests_in_r²SCAN": {"Ni": {"site": "in place of Cu", "neighbours_Å": "12 Cu at 2.52", "off_its_site_Å": 0.0, "Bader_charge": -0.06, "moment_μB": 0.0, "relaxation_volume_Å³": -1.1, "principal_elastic_dipoles_eV": [-1.1, -1.1, -1.1]}, "H": {"site": "between the sites", "other_sites_tried_eV_above_it": {"off-centre in a vacancy of Cu": 0.87}, "neighbours_Å": "6 Cu at 1.83", "Bader_charge": -0.28, "relaxation_volume_Å³": 2.7, "principal_elastic_dipoles_eV": [2.7, 2.7, 2.7]}}, "pairs": [{"distance_Å": 1.55, "binding_energy_eV": {"r²SCAN": 0.026, "PBEsol": -0.04, "RPBE": 0.05}, "of_which_the_corrections_eV": {"for_images": 0.0, "to_the_densest_mesh": -0.002}, "r²SCAN": {"shared_neighbours": 3, "change_in_relaxation_volume_Å³": 1.2, "host's_largest_move_Å": 0.08, "Ni": {"neighbours_Å": "3 Cu at 2.46, 6 Cu at 2.53, 3 Cu at 2.67", "off_its_site_Å": 0.09, "Bader_charge": 0.0, "moment_μB": 0.0}, "H": {"neighbours_Å": "3 Cu at 1.66", "Bader_charge": -0.27, "moment_μB": 0.0}}}, {"distance_Å": 1.64, "binding_energy_eV": {"r²SCAN": 0.188, "PBEsol": 0.179, "RPBE": 0.186}, "of_which_the_corrections_eV": {"for_images": -0.001, "to_the_densest_mesh": 0.001}, "r²SCAN": {"shared_neighbours": 4, "change_in_relaxation_volume_Å³": 0.0, "host's_largest_move_Å": 0.04, "Ni": {"neighbours_Å": "4 Cu at 2.50, 4 Cu at 2.53, 4 Cu at 2.57", "off_its_site_Å": 0.03, "Bader_charge": -0.03, "moment_μB": 0.0}, "H": {"neighbours_Å": "4 Cu at 1.84, 1 Cu at 1.98", "Bader_charge": -0.27, "moment_μB": 0.0}}}, {"distance_Å": 3.14, "binding_energy_eV": {"r²SCAN": -0.026, "PBEsol": -0.026, "RPBE": -0.022}, "of_which_the_corrections_eV": {"for_images": -0.001, "to_the_densest_mesh": -0.005}, "r²SCAN": {"shared_neighbours": 3, "change_in_relaxation_volume_Å³": 0.0, "host's_largest_move_Å": 0.04, "Ni": {"neighbours_Å": "3 Cu at 2.50, 6 Cu at 2.52, 3 Cu at 2.54", "off_its_site_Å": 0.03, "Bader_charge": -0.07, "moment_μB": 0.0}, "H": {"neighbours_Å": "3 Cu at 1.81, 3 Cu at 1.84", "Bader_charge": -0.28, "moment_μB": 0.0}}}, {"distance_Å": 3.99, "binding_energy_eV": {"r²SCAN": 0.009, "PBEsol": 0.007, "RPBE": 0.012}, "of_which_the_corrections_eV": {"for_images": -0.001, "to_the_densest_mesh": -0.003}, "r²SCAN": {"shared_neighbours": 1, "change_in_relaxation_volume_Å³": 0.1, "host's_largest_move_Å": 0.05, "Ni": {"neighbours_Å": "1 Cu at 2.49, 5 Cu at 2.51, 6 Cu at 2.52", "off_its_site_Å": 0.0, "Bader_charge": -0.06, "moment_μB": 0.0}, "H": {"neighbours_Å": "2 Cu at 1.82, 3 Cu at 1.83, 1 Cu at 1.84", "Bader_charge": -0.28, "moment_μB": 0.0}}}], "greatest_binding_energy_of_these_eV": {"r²SCAN": 0.188, "PBEsol": 0.179, "RPBE": 0.186}, "the_methods'_agreement": {"r²SCAN's_lowest_form_within_0.15_Å_of_the_closest": "attracts in r²SCAN, PBEsol and RPBE", "each_method's_lowest_form": "attracts in r²SCAN, PBEsol and RPBE", "methods_that_prefer_another_form_than_r²SCAN's_by_over_0.02_eV": "none"}, "pairing_constant": {"about": "The number of pairs over the product of the lone guests' numbers, all three counted per host atom, in a dilute solution at equilibrium. It's summed over the listed forms that bind, each by its number of orientations, and has no vibrational or magnetic entropy, so it's good only to an order of magnitude at best. It's less sure where a lone guest rattles on its site, as F does in Cu, whose 24 orientations could as well count as one. The guests may not move fast enough to reach it.", "log10_at_100_°C": {"r²SCAN": 3.3, "PBEsol": 3.2, "RPBE": 3.3}, "log10_at_400_°C": {"r²SCAN": 2.3, "PBEsol": 2.2, "RPBE": 2.3}}, "atoms_near_r²SCAN's_lowest_pair_Å": "Ni 0.00 0.00 0.00; H 0.00 0.00 1.64; Cu 1.83 0.00 1.80; Cu -1.83 0.00 1.80; Cu 0.00 1.83 1.80; Cu 0.00 -1.83 1.80; Cu 0.00 0.00 3.62; Cu 1.78 0.00 -1.76; Cu -1.78 0.00 -1.76; Cu 0.00 1.78 -1.76; Cu 0.00 -1.78 -1.76; Cu 1.79 1.79 0.01; Cu -1.79 1.79 0.01; Cu 1.79 -1.79 0.01; Cu -1.79 -1.79 0.01; Cu 1.79 1.79 3.60; Cu -1.79 1.79 3.60; Cu 1.79 -1.79 3.60; Cu -1.79 -1.79 3.60", "run_times": ["a reference's energy against its size, by r²SCAN in VASP (1 atoms): 138 s on 32 vCPUs (AMD EPYC).", "a reference's energy against its size, by PBEsol in VASP (1 atoms): 50 s on 32 vCPUs (AMD EPYC).", "a reference's energy against its size, by RPBE in VASP (1 atoms): 55 s on 32 vCPUs (AMD EPYC).", "a relaxation by r²SCAN at the quick settings, in VASP, 11 runs (108 to 109 atoms): 539 to 3,826 s each on 32 vCPUs (AMD EPYC, Intel Xeon).", "the strained host, for its stiffness, by r²SCAN in VASP, 6 runs (1 atoms): 391 to 592 s each on 32 vCPUs (AMD EPYC).", "tests of the perfect cell for a distortion and a moment, by r²SCAN in VASP (108 atoms): 4,659 s on 32 vCPUs (AMD EPYC).", "a single point by r²SCAN at the final settings, and on a denser mesh with its density held, in VASP, 8 runs (108 to 109 atoms): 1,331 to 22,686 s each on 32 vCPUs (AMD EPYC).", "a search with the learned potential PET-MAD, 6 runs: 44 to 120 s each on 8 vCPUs (AMD EPYC, Intel Xeon).", "a single point by PBEsol at the final settings, in VASP, 7 runs (108 to 109 atoms): 366 to 1,845 s each on 32 vCPUs (AMD EPYC, Intel Xeon).", "a single point by RPBE at the final settings, in VASP, 7 runs (108 to 109 atoms): 449 to 2,378 s each on 32 vCPUs (AMD EPYC, Intel Xeon)."]}